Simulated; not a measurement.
{"formula": "Y3Al5O12", "space_group": "Ia-3d", "property": "surface energy and band edges", "of": {"face": "(1 1 0)", "terminations": ["O, with YAlO at 0.48 Å and O at 0.84 Å beneath it as cut", "O, with O at 0.86 Å beneath it as cut"]}, "method": {"name": "r²SCAN on a slab", "program": "dft"}, "notes": ["The cut isn't flat, but goes round some atoms.", "The cut breaks 11.8 Y–O (2.31 to 2.44 Å) and 7.8 Al–O (1.77 to 1.92 Å) bonds per nm², for the two new faces together.", "The slab's two sides differ, so its energy and stress are their means, and any pair of numbers is in the order of the terminations.", "The slab is bare and stoichiometric. A learned potential (PET-OMat) chose its cut.", "The remaining notes are on the crystal's structure and ground state.", "The gap in r²SCAN is typically 20 to 30% too narrow, by our tests."], "caution": "Some of these results are doubtful; see the notes after them.", "values": {"mean_surface_energy_J_per_m2": null, "ionisation_energy_eV": null, "electron_affinity_eV": null}, "structure": {"cell": {"a": 12.01}, "sites": [["Y", "24c", 0.125, 0, 0.25], ["Al", "16a", 0, 0, 0], ["Al", "24d", 0.375, 0, 0.25], ["O", "96h", 0.0307, 0.0504, 0.6489]], "relaxed_in": "r²SCAN", "starting_structure": "a measured one from the Crystallography Open Database", "slab": {"atoms": 240, "thickness_A": 25.5, "surface_cell": {"a": 10.4, "b": 10.4, "gamma": 109.5}}}, "ground_state": {"method": "r²SCAN", "program": "dft", "energy_above_hull_meV_per_atom": 0, "magnetic_order": "none"}, "notes_on_the_results": {"notes": ["As cut, the slab has an electric field inside, from a polar cut or from charge that passes between its sides, and it wasn't relaxed. Another termination of this face needn't have one. Such a field tilts a slab's levels, and makes its energy depend on its thickness. So its figures are unreliable, and none is given as a value."], "on_the_method": {"known_error": "None applies, since it gives no value."}}, "run_times": {"this_property": ["The learned potential PET-OMat, first guess at the structure, which DFT may not use (80 atoms): 10 s on 4 vCPUs (AMD EPYC).", "The learned potential PET-OMat, screening and relaxations of candidate slabs, 4 runs: from 11 s (at most 128 atoms) to 9.6 min (at most 200 atoms, 2 faces) on 16 vCPUs, summing to 16 min.", "r²SCAN single point, 11 runs: from 50 s (160 atoms, 1 k-point, cell with vacuum) to 20 min (240 atoms, 4 k-points, cell with vacuum) on 16 vCPUs, summing to 73 min.", "r²SCAN single point, 2 runs (80 atoms): 26 s (16 k-points) and 42 s (12 k-points) on 4 vCPUs (AMD EPYC).", "r²SCAN single point, 3 runs (240 atoms, cell with vacuum): from 68 min to 3.1 h (both of those: 36 k-points) on 32 vCPUs, summing to 5.9 h.", "r²SCAN relaxation in a fixed cell, 4 runs (4 k-points, cell with vacuum): from 9.7 min (160 atoms, 8 steps) to 44 min (240 atoms, 8 steps) on 16 vCPUs (AMD EPYC), summing to 94 min.", "r²SCAN single point with band energies, 2 runs (240 atoms, 4 k-points, bands at 14 k-points, cell with vacuum): 31 to 46 min each on 16 vCPUs.", "r²SCAN single point with band energies (80 atoms, 2×2×2 k-mesh, bands at 1 k-point): 28 s on 4 vCPUs (AMD EPYC).", "HSE06 single point, 2 runs: 4.7 min (80 atoms, 2×2×2 k-mesh) and 6.6 min (160 atoms, 1 k-point, cell with vacuum) on 16 vCPUs (Intel Xeon).", "HSE06 single point (160 atoms, 4 k-points, cell with vacuum): 58 min on 32 vCPUs (Intel Xeon).", "Together these used 294 vCPU-hours.", "These runs were for 4 cuts of its faces together."]}}